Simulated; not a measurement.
{"property": "adsorption energy", "adsorbate": "CF2", "adsorbate_name": "difluorocarbene", "adsorbate_formula": "CF2", "surface": "bare monoclinic ZrO₂(-111)", "series": ["Adsorption of CFx on bare monoclinic ZrO₂(-111), changing the number of F", "Adsorption of CF2 on bare oxides, changing the oxide", "Adsorption of CF2 on monoclinic ZrO₂(-111), changing how the surface is ended"], "definition": "The energy of the slab with one adsorbate, less those of the relaxed clean slab and the free adsorbate, so that a negative one means binding. It has no zero-point, thermal or spin–orbit term.", "method": "Plane-wave PAW DFT, with a dipole correction and Gaussian smearing of 0.01 eV, extrapolated to none. r²SCAN+rVV10 relaxed the slabs at a cutoff of 570 eV with the Γ point. rev-vdW-DF2, RPBE-D3, HSE06-D3 and ωB97M-V are self-consistent single points on those structures, at 510 eV (570 for ωB97M-V). D3 is the dftd3 library's, with zero damping for RPBE and Becke–Johnson damping for HSE06. The free adsorbate is in a box, at Γ. The DFT code's cutoffs are the middle of a smooth edge, and its single points have its search for lower electronic states. The slab's runs have no spin, and that with the adsorbate was tested for a magnetic state.", "slab": "The slab was cut from the bulk crystal, with 3 trilayers, of which the lowest is held. Its back is bare and relaxed. Its cell has 72 O and 36 Zr, and one adsorbate on one side, which is 0.75 per nm².", "search": "The learned potential PET-MAD with D3 proposed poses from 80 starts and 24 further moves, and a second search proposed other sites for a product. DFT took a few steps in 11 trials, and went on to relax 3. The search was for the whole molecule, and didn't look for its reactions, whose products may lie much lower. Starts were put in contact, so a barrier may lie between the gas and a structure here.", "known_errors": "Against 25 measured energies of small molecules on bare MgO, TiO₂ and ZnO, r²SCAN+rVV10 passed our check. It missed them by 0.12 eV on average (20% of their mean), always binding too strongly, and changes between like cases by 0.08 eV (23%). The other methods' errors in the energies were 9% in rev-vdW-DF2, 17% in RPBE-D3, 24% in HSE06-D3 and 19% in ωB97M-V. None of those adsorbates had F, so this case counts as unchecked. In 76 adsorptions of molecules on silicon and, less often, its oxide and nitride, mostly weak ones, the mean differences from our values corrected to CCSD(T) were 8% (0.05 eV) for r²SCAN+rVV10, 10% for rev-vdW-DF2, 12% for ωB97M-V, 15% for RPBE-D3 and 17% for HSE06-D3. In 70 random cases, two searches that were at least as thorough as this one differed by over 0.05 eV in five (by up to 1.2 eV, or about 50%), and in a sixth only one of them found a minimum with the molecule whole. So a lower structure is missed in a few per cent or more. In 25 cases, 1.3 to 2 times the area moved the energy by 0.02 eV on average (1%), and 0.19 at most. In 27 cases on nine crystalline faces, a slab half as thick again moved it by 0.01 eV on average (1%) and 0.08 at most, but on rutile TiO₂(110) the thickness moved it by up to 0.3 eV (12%).", "doubts": ["Some of these results are doubtful; see the notes after them."], "adsorption_energy_eV": {"r²SCAN+rVV10": -2.13, "rev-vdW-DF2": -1.87, "RPBE-D3": -1.51, "HSE06-D3": -2.14, "ωB97M-V": -1.94}, "agreement": "The 5 functionals agree on the sign. They span 0.63 eV, or 30% of r²SCAN+rVV10's value.", "lower_product_from_another_start": {"about": "So in r²SCAN+rVV10 the whole adsorbate is at best metastable. The barrier to this wasn't calculated and may be high, and other products may lie lower.", "binding": "It is split into CF (bonded to the surface's O and Zr) and F (bonded to the surface's Zr). Within the adsorbate 1 C–F bond opened. Within the slab 1 Zr–O bond opened.", "energy_from_the_same_zero_eV": {"r²SCAN+rVV10": -3.34, "rev-vdW-DF2": -3.05, "RPBE-D3": -2.75, "HSE06-D3": -3.26, "ωB97M-V": -3.26}}, "in_r²SCAN+rVV10": {"geometry": {"about": "A bond here is a distance within 0.4 Å of the sum of two covalent radii, or 0.3 Å with H.", "binding": "Its C is bonded to 1 O and 1 Zr of the surface; 1 of its F is bonded to 1 Zr of the surface. Within the slab 1 Zr–O bond opened.", "bonds_to_the_surface": {"adsorbate C (which had bonds to 2 F) to surface Zr (which had bonds to 6 O)": {"ang": [2.42], "bond_index_ICOBI": [0.52]}, "adsorbate C (which had bonds to 2 F) to surface O (which had bonds to 3 Zr)": {"ang": [1.36], "bond_index_ICOBI": [1.05]}, "adsorbate F (which had bonds to 1 C) to surface Zr (which had bonds to 6 O)": {"ang": [2.33], "bond_index_ICOBI": [0.25]}}, "height_of_its_lowest_C_over_the_outermost_O_ang": 0.51, "its_most_changed_bonds_free_and_adsorbed_ang": {"C–F": [[1.305, 1.555], [1.305, 1.34]]}, "angles_free_and_adsorbed_deg": {"at its bonded C": [[104.5], [102.1]]}, "largest_move_in_the_slab_but_for_H_ang": {"O": 0.64}, "shortest_distance_to_its_periodic_images_ang": 10.09}, "parts_of_the_energy_eV": {"straining_the_slab": 1.18, "straining_the_adsorbate": 0.74, "joining_the_two_in_those_shapes": -4.05}, "rVV10's_term_within_the_whole_eV": -0.21, "bader_charges_e": {"net_on_the_adsorbate's_atoms": -0.09, "at_its_closest_bonds_before_and_after": {"adsorbate C (which had bonds to 2 F)": [1.37, 1.23], "surface O (which had bonds to 3 Zr)": [-1.36, -1.32], "adsorbate F (which had bonds to 1 C)": [-0.69, -0.64], "surface Zr (which had bonds to 6 O)": [2.65, 2.59]}}, "dipole_of_the_free_adsorbate_debye": 0.68, "shift_of_the_vacuum_level_on_adsorption_eV": 0.34, "vibrations": {"about": "Harmonic and unscaled. The slab is fixed but for atoms bonded to the adsorbate (unless 6.5 or more times as heavy as their partner), so some modes are partly the slab's. The zero-point change is with all of it fixed. The adsorbed list has only modes with over 12% of their kinetic energy on the adsorbate. Modes against the surface are rough, and those under 100 cm⁻¹ aren't listed.", "free_per_cm": [1214, 1086, 669], "adsorbed_per_cm": [1158, 1088, 777, 655, 574, 411, 315, 262, 232, 207, 173, 171, 119, 108], "change_of_zero_point_energy_on_adsorption_eV": 0.09}, "other_relaxed_structures": [{"binding": "Its C is bonded to 1 O and 1 Zr of the surface.", "closest_bonds": ["adsorbate C (which had bonds to 2 F) to surface Zr (which had bonds to 6 O), 2.25 Å", "adsorbate C (which had bonds to 2 F) to surface O (which had bonds to 2 Zr), 1.37 Å"], "energy_from_the_same_zero_eV": -1.98}], "structure": {"about": "In Å, from the slab's nearest atom, with z along the outward normal.", "cell_ang": [[11.97, 0.0, 0.0], [-4.981, 11.115, 0.0], [0.0, 0.0, 26.0]], "adsorbate": ["C -0.03 -1.17 0.69", "F -1.57 -1.25 0.84", "F 0.37 -0.98 1.95"], "nearest_atoms_of_the_slab": ["O 0.00 0.00 0.00", "Zr -1.91 -0.10 -1.15", "Zr 0.72 -2.83 -0.91", "O -1.25 -2.08 -1.68", "O -3.82 -0.66 -0.81", "O -3.55 -3.24 0.18", "O 2.69 -2.07 -0.90", "O -0.54 -4.31 -0.25", "Zr 1.35 1.52 -0.73", "O 2.81 0.53 0.17", "Zr -2.42 -4.03 -1.22", "O -3.00 1.67 -0.96", "O -0.61 1.44 -1.94"]}}, "orbital_levels_from_the_vacuum_eV": {"about": "A thin slab's edges differ from a thick crystal's, and may be those of either face. An empty level within 1.2 eV of the vacuum is left out.", "r²SCAN+rVV10": {"clean_slab_over_the_whole_zone": {"highest_filled": -6.85, "lowest_empty": -2.74}, "free_adsorbate": {"highest_filled": -7.59, "lowest_empty": -3.33}, "with_the_adsorbate_on_the_mesh": {"highest_filled": -6.79, "lowest_empty": -3.08, "shares_of_those_on_the_adsorbate": [0.58, 0.0]}}, "HSE06": {"clean_slab_over_the_whole_zone": {"highest_filled": -7.54, "lowest_empty": -2.34}, "free_adsorbate": {"highest_filled": -8.5, "lowest_empty": -2.8}, "with_the_adsorbate_on_the_mesh": {"highest_filled": -7.49, "lowest_empty": -2.71, "shares_of_those_on_the_adsorbate": [0.58, 0.0]}}}, "notes_on_the_results": {"doubts": ["It counts as whole, but has 1 C–F bond stretched by over 18%, and so has gone part of the way to a reaction."]}, "runs_below": "They are those on the slab with its adsorbate, and any that ran out of memory. The references' had like inputs, and are left out with their warnings. The first steps were stopped after six on purpose, which the DFT code can call a failure.", "run_times": ["search for poses with the learned potential PET-MAD-S 1.6.0 and D3 (111 atoms): 774 s on 16 vCPUs (AMD EPYC).", "r²SCAN+rVV10 first steps from several poses in the DFT code, 3 runs (111 atoms): 203 to 319 s each on 8 vCPUs (AMD EPYC).", "r²SCAN+rVV10 relaxation, 3 runs (111 atoms): 90 to 276 s each on 8 vCPUs (AMD EPYC, Intel Xeon).", "relaxations with a learned potential, and not DFT (111 atoms): 26 s on one shared H100.", "r²SCAN+rVV10 forces at displaced structures, for vibrations, in the DFT code (111 atoms): 754 s on 8 vCPUs (AMD EPYC).", "r²SCAN+rVV10 single point, 3 runs (111 atoms): 228 to 389 s each on 8 vCPUs (AMD EPYC, Intel Xeon).", "rev-vdW-DF2 and RPBE single points, 2 runs (111 atoms): 44 to 49 s each on 8 vCPUs (AMD EPYC).", "HSE06 single point, 2 runs (111 atoms): 16 to 28 s each on one H200.", "ωB97M-V single point, 2 runs (111 atoms): 30 to 34 s each on one H200."]}